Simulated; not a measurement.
{"conductor": "Co (hcp)", "space_group": "P6_3/mmc (194)", "shape": "a free-standing (0001) film", "atoms_in_the_bare_cut's_repeat": "Co6", "cover_on_the_upper_face": "Cl", "nominal_thickness_nm_at_PBEsol's_lattice": 1.19, "series": ["The (0001) films of Co (hcp), with Cl on the upper face", "Covers on the 1.19 nm (0001) film of Co (hcp)"], "about": "The ballistic conductance counts the channels that are open along the current, with the atoms at rest. It's the most that this perfect periodic structure could pass, with ideal contacts, and isn't a resistivity: a real line conducts far less once it's longer than a mean free path, and roughness can scatter its surface's states most.", "method": "Plane-wave PAW DFT in VASP, in PBEsol, r²SCAN and RPBE, at 450 eV, with the datasets Cl and Co, about 13 Å of vacuum and no dipole correction. The structure is PBEsol's, and in r²SCAN and RPBE it's scaled evenly to that method's own bulk volume, without being relaxed again. The self-consistent run, which gives the work function, has a Gaussian smearing of 0.06 eV, and k-points that span 60 Å or more. In its fixed potential we took the bands and their slopes at 209 k-points in PBEsol. Our own script then continued each level linearly across its cell of that mesh, found the chemical potential at 300 K, and averaged the number of open channels over the electrons' energies. The bulk's values are calculated likewise, along the same direction. The nominal thickness is that of a layer that holds the conductor's atoms at the bulk's mean volume for an atom. The adsorption energy is over the bare film and half of a molecule of Cl2, at 0 K and with no zero-point energy, so a negative one binds. 1 fΩ m² is 10⁻¹⁵ Ω m², and one quantum is 77.5 µS.", "structure_found_by": "It's a flat cut through the crystal. It keeps PBEsol's bulk lattice along its plane, in the shortest repeat. PBEsol relaxed all its atoms, both as cut and from a shaken start with no symmetry. The shaken one ended no lower, to within 4 meV, so PBEsol then relaxed the other. Longer repeats and other packings weren't searched, so it needn't be the lowest form, and a real film might reconstruct or break up. One Cl atom in each 2 of those repeats was then set on the upper face at 6 places in turn, and the whole film was shaken and relaxed in PBEsol. Those ended up to 0.11 eV apart, and PBEsol relaxed the lowest, in any symmetry that it nearly had and that cost it no energy. It did the same for the next that was over 0.02 eV higher, and this is the lower of the two. Other coverages, other orders and starts beneath the face weren't tried. The cover has one atom in every 2 repeats of the bare film, or 9.6 per nm². It's perfectly ordered, so it changes the bands but scatters nothing. Its atoms lie 2.5 Å apart, in rows that are 4.3 Å apart and run at 60° to [11-20] and 30° to [1-100]. PBEsol's relaxation has 0.1 eV of smearing, and k-points that span 40 Å or more. With those it also tried a start with parallel moments and one with mixed signs. As in the bulk, it was relaxed with moments, and the lowest state was kept. The other methods start from its moments. Each method's final run also started from larger moments, whose state is taken, with no further relaxation, if it's over 3 meV lower. Another magnetic order may be lower still. The bare film, with which it's compared, is magnetic.", "tests": "Our sums gave free electrons' exact conductance within 1% in one, two and three dimensions, but they can miscount at a node or a small gap, usually upwards, unless the mesh there is very fine. Several metals' bulk conductances are within about 1% of those that a second code, our DFT code, gave by another method, and CoSi's and CuAl2's within 3%. A finer mesh moved most tested bulks' by at most about 1%. In seven films, of Cu, Ru, Mo, NiAl, MoP, CoSi and NbAs, a cutoff of 600 eV, 5 Å more vacuum, denser k-points or a finer mesh for the bands moved r²SCAN's conductance by at most 1.1%, its excess energy by 0.4% and its work function by 0.03 eV (0.7%). ", "lab_check": "The conductance hasn't been checked against measurements. The work functions missed our check, on 24 clean faces of ten elements, in films of 1.5 nm or more, against Derry, Kern and Worth's recommended values (as arXiv:1902.07811 quotes them). On average r²SCAN's were 0.28 eV (5.9%) off, PBEsol's 0.20 eV (4.2%) and RPBE's 0.41 eV (8.7%), mostly too low, where our mark was 5%. Their changes between faces were 38 to 43% off, against a mark of 35%, though about 89% had the right sign.", "doubts": ["Some of these results are doubtful; see the notes after them."], "results": {"PBEsol": {"ballistic_conductance_along": {"[11-20]": {"in_quanta_of_2e2_over_h_per_nm_of_width": 14.8, "per_area_of_the_cross_section_per_fOhm_m2": 0.963, "the_bulk's_per_fOhm_m2": 1.12, "over_the_bulk's": 0.863, "over_the_bare_film's": 0.8, "quanta_with_the_chemical_potential_shifted_by_eV": {"-0.2": 14.3, "-0.1": 14.4, "+0.1": 15.1, "+0.2": 15.7}, "percent_in_the_up_spin": 43, "conductivity_over_the_bulk's_if_all_states_had_one_lifetime": 0.757}, "[1-100]": {"in_quanta_of_2e2_over_h_per_nm_of_width": 16.6, "per_area_of_the_cross_section_per_fOhm_m2": 1.08, "the_bulk's_per_fOhm_m2": 1.09, "over_the_bulk's": 0.993, "over_the_bare_film's": 0.917, "quanta_with_the_chemical_potential_shifted_by_eV": {"-0.2": 15.6, "-0.1": 15.9, "+0.1": 17.0, "+0.2": 17.7}, "percent_in_the_up_spin": 44, "conductivity_over_the_bulk's_if_all_states_had_one_lifetime": 0.968}}, "density_of_states_at_the_chemical_potential_per_eV_and_atom_of_the_conductor": 0.898, "the_bulk's_density_of_states": 0.832, "mean_of_the_two_faces'_work_functions_eV": 4.86, "adsorption_energy_eV_per_atom": -1.15, "moments_in_the_atoms'_spheres_muB": {"least": 0.02, "most": 1.7, "sum": 19.37}}, "r²SCAN": {"lengths_scaled_by": 1.0093, "ballistic_conductance_along": {"[11-20]": {"in_quanta_of_2e2_over_h_per_nm_of_width": 13.9, "per_area_of_the_cross_section_per_fOhm_m2": 0.896, "the_bulk's_per_fOhm_m2": 1.06, "over_the_bulk's": 0.845, "over_the_bare_film's": 0.892, "quanta_with_the_chemical_potential_shifted_by_eV": {"-0.2": 12.9, "-0.1": 12.8, "+0.1": 14.3, "+0.2": 14.4}, "percent_in_the_up_spin": 53, "conductivity_over_the_bulk's_if_all_states_had_one_lifetime": 0.765}, "[1-100]": {"in_quanta_of_2e2_over_h_per_nm_of_width": 15.7, "per_area_of_the_cross_section_per_fOhm_m2": 1.01, "the_bulk's_per_fOhm_m2": 1.03, "over_the_bulk's": 0.983, "over_the_bare_film's": 1.05, "quanta_with_the_chemical_potential_shifted_by_eV": {"-0.2": 14.5, "-0.1": 14.5, "+0.1": 16.0, "+0.2": 16.2}, "percent_in_the_up_spin": 54, "conductivity_over_the_bulk's_if_all_states_had_one_lifetime": 1.01}}, "density_of_states_at_the_chemical_potential_per_eV_and_atom_of_the_conductor": 0.625, "the_bulk's_density_of_states": 0.786, "mean_of_the_two_faces'_work_functions_eV": 4.86, "adsorption_energy_eV_per_atom": -1.0, "moments_in_the_atoms'_spheres_muB": {"least": 0.06, "most": 1.89, "sum": 22.04}}, "RPBE": {"lengths_scaled_by": 1.0247, "ballistic_conductance_along": {"[11-20]": {"in_quanta_of_2e2_over_h_per_nm_of_width": 13.7, "per_area_of_the_cross_section_per_fOhm_m2": 0.873, "the_bulk's_per_fOhm_m2": 1.07, "over_the_bulk's": 0.819, "over_the_bare_film's": 0.793, "quanta_with_the_chemical_potential_shifted_by_eV": {"-0.2": 14.1, "-0.1": 13.9, "+0.1": 14.4, "+0.2": 15.5}, "percent_in_the_up_spin": 44, "conductivity_over_the_bulk's_if_all_states_had_one_lifetime": 0.732}, "[1-100]": {"in_quanta_of_2e2_over_h_per_nm_of_width": 15.7, "per_area_of_the_cross_section_per_fOhm_m2": 1.0, "the_bulk's_per_fOhm_m2": 1.04, "over_the_bulk's": 0.966, "over_the_bare_film's": 0.935, "quanta_with_the_chemical_potential_shifted_by_eV": {"-0.2": 15.4, "-0.1": 15.7, "+0.1": 16.3, "+0.2": 17.2}, "percent_in_the_up_spin": 46, "conductivity_over_the_bulk's_if_all_states_had_one_lifetime": 0.957}}, "density_of_states_at_the_chemical_potential_per_eV_and_atom_of_the_conductor": 0.842, "the_bulk's_density_of_states": 0.903, "mean_of_the_two_faces'_work_functions_eV": 4.74, "adsorption_energy_eV_per_atom": -0.67, "moments_in_the_atoms'_spheres_muB": {"least": 0.06, "most": 1.76, "sum": 20.35}}}, "agreement_on_the_conductance_per_area": {"[11-20]": {"range_across_methods_as_percent_of_their_mean": 10, "it_is": "below the bulk's in every method"}, "[1-100]": {"range_across_methods_as_percent_of_their_mean": 8, "it_is": "within 3% of the bulk's in at least one method"}}, "inside_the_film": {"about": "In PBEsol. The shares of the conductance along [11-20] weigh each state by its projections on the atoms' spheres, which favour d orbitals.", "layers": 6, "spacings_of_the_top_layers_in_the_bulk_and_here_A": [[1.981, 1.934], [1.981, 1.999], [1.981, 1.96]], "the_cover": {"atoms_per_nm2": 9.6, "height_over_the_conductor's_highest_atom_A": 1.85, "bonds_within_1.25_times_its_shortest_A": {"Co": [2.28, 2.4, 2.4]}, "percent_of_the_conductance": 3.6}, "percent_of_the_conductance_by_layer_from_the_top": [["Co2", 17.5], ["Co2", 13.8], ["Co2", 15.2], ["Co2", 17.3], ["Co2", 13.9], ["Co2", 18.7]]}, "structure_in_PBEsol": {"repeat_A": [[3.681, 2.1252, 0.0], [-1.227, 2.1252, 0.0]], "currents'_directions": {"[11-20]": [1.0, 0.0, 0.0], "[1-100]": [0.0, -1.0, 0.0]}, "atoms_A": [["Co", 2.439, 1.41, 7.515], ["Co", 1.212, 0.702, 9.437], ["Co", 2.434, 1.408, 11.454], ["Co", 1.21, 0.701, 13.412], ["Co", 2.443, 1.412, 15.411], ["Co", 1.223, 0.708, 17.322], ["Co", 3.666, 3.535, 7.512], ["Co", 2.438, 2.827, 9.44], ["Co", 3.663, 3.533, 11.453], ["Co", 2.435, 2.825, 13.416], ["Co", 3.665, 3.535, 15.415], ["Co", 2.436, 2.825, 17.371], ["Cl", 0.142, 0.084, 19.226]], "their_moments_muB": [1.69, 1.61, 1.58, 1.59, 1.52, 1.66, 1.7, 1.61, 1.58, 1.57, 1.63, 1.61, 0.02]}, "notes_on_the_results": {"doubts": ["Cl atoms this close in their rows probably repel one another, so they bind more weakly than in a sparser cover, and their overlap may be much of the change in conductance.", "Of the bare film. A start with moments didn't settle or gave no result, so a lower magnetic state may be missed."]}, "run_times": ["PBEsol relaxation of a bulk crystal, in VASP, 2 runs (2 atoms): 19 to 57 s each on 16 vCPUs (AMD EPYC).", "PBEsol bands of a bulk crystal, in VASP (2 atoms): 169 s on 16 vCPUs (AMD EPYC).", "r²SCAN relaxation of a bulk crystal, in VASP, 2 runs (2 atoms): 47 to 175 s each on 16 vCPUs (AMD EPYC).", "r²SCAN bands of a bulk crystal, in VASP (2 atoms): 511 s on 16 vCPUs (AMD EPYC).", "RPBE relaxation of a bulk crystal, in VASP, 2 runs (2 atoms): 31 to 58 s each on 16 vCPUs (AMD EPYC).", "RPBE bands of a bulk crystal, in VASP (2 atoms): 154 s on 16 vCPUs (AMD EPYC).", "PBEsol relaxation of a film, in VASP, 13 runs (6 to 13 atoms): 86 to 3,722 s each on 16 vCPUs (AMD EPYC, Intel Xeon).", "PBEsol single point of a film, in VASP, 11 runs (6 to 13 atoms): 64 to 3,865 s each on 16 vCPUs (AMD EPYC, Intel Xeon).", "PBEsol bands of a film, in VASP, 2 runs (6 to 13 atoms): 345 to 1,377 s each on 16 vCPUs (AMD EPYC).", "PBEsol single point of a bulk crystal, in VASP (2 atoms): 36 s on 16 vCPUs (AMD EPYC).", "r²SCAN bands of a film, in VASP, 2 runs (6 to 13 atoms): 558 to 4,954 s each on 16 vCPUs (Intel Xeon).", "r²SCAN single point of a film, in VASP, 4 runs (6 to 13 atoms): 718 to 6,346 s each on 16 vCPUs (AMD EPYC, Intel Xeon).", "r²SCAN single point of a bulk crystal, in VASP (2 atoms): 75 s on 16 vCPUs (AMD EPYC).", "RPBE bands of a film, in VASP, 2 runs (6 to 13 atoms): 264 to 2,089 s each on 16 vCPUs (AMD EPYC).", "RPBE single point of a film, in VASP, 4 runs (6 to 13 atoms): 218 to 849 s each on 16 vCPUs (AMD EPYC).", "RPBE single point of a bulk crystal, in VASP (2 atoms): 36 s on 16 vCPUs (AMD EPYC).", "PBEsol relaxation of a molecule, in VASP, 2 runs (2 atoms): 10 to 11 s each on 16 vCPUs (Intel Xeon).", "PBEsol single point of a molecule, in VASP (2 atoms): 6 s on 16 vCPUs (Intel Xeon).", "r²SCAN relaxation of a molecule, in VASP, 2 runs (2 atoms): 20 to 36 s each on 16 vCPUs (Intel Xeon).", "r²SCAN single point of a molecule, in VASP (2 atoms): 18 s on 16 vCPUs (AMD EPYC).", "RPBE relaxation of a molecule, in VASP, 2 runs (2 atoms): 8 to 14 s each on 16 vCPUs (AMD EPYC).", "RPBE single point of a molecule, in VASP (2 atoms): 9 s on 16 vCPUs (AMD EPYC)."]}